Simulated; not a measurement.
{"series": "Capture at the (0/-1) level of defects on a site of O in orthorhombic Si₂N₂O", "what_changes": "the atom that is put in", "about": "These values are gathered from the members' own records, and the series may have further members that aren't given here. A pair of members is compared in the methods that have both. The methods disagree on it if two put it in opposite orders, each by more than any stated margin, and it's otherwise too close to tell if one is within that margin. Signs are counted likewise. A percentage is null where the mean size is within the margin. Agreement between methods doesn't show that they're right.", "quantities": [{"quantity": "the level above the valence band, in eV", "methods_and_checks": ["DFT, in supercells of 120 to 224 sites, with the screened hybrid HSE06, r²SCAN with 1/ε∞ of exact exchange (DD-r²SCAN), the middle-range hybrid HISS and plain r²SCAN. Each has its own band edges and its own curves, along the line between the two charges' minima. A small v is a vacancy. HSE06's levels passed their lab check, missing 55 measured ones, mostly in Si, Ge and GaN, by 0.13 eV on average (10% of the gap), while HISS's and r²SCAN's failed it. HSE06's differences within a host missed by 0.14 eV, nearly their own mean size, its only three in oxides were about 0.4 eV too shallow, and no gate oxide or silicon nitride was checked."], "members": [{"member": "v_O", "HSE06": 5.73, "DD-r²SCAN": 6.68, "HISS": 6.4, "r²SCAN": 5.02}, {"member": "N_O", "HSE06": 2.1, "DD-r²SCAN": 3.07, "HISS": 2.67, "r²SCAN": 1.49}], "agreement": {"margin": 0.03, "all methods": {"on_each_member's_sign": {"agree": 2, "disagree": 0}, "on_each_pair's_order": {"agree": 1, "disagree": 0}}, "DD-r²SCAN against HSE06": {"on_each_member's_sign": {"agree": 2, "disagree": 0}, "on_each_pair's_order": {"agree": 1, "disagree": 0}, "mean_difference": 0.96, "mean_absolute_difference_as_percent_of_the_mean_size": 24.5, "mean_absolute_difference_in_changes_between_members_as_percent_of_their_mean_size": 0.6}, "HISS against HSE06": {"on_each_member's_sign": {"agree": 2, "disagree": 0}, "on_each_pair's_order": {"agree": 1, "disagree": 0}, "mean_difference": 0.62, "mean_absolute_difference_as_percent_of_the_mean_size": 15.8, "mean_absolute_difference_in_changes_between_members_as_percent_of_their_mean_size": 2.8}, "r²SCAN against HSE06": {"on_each_member's_sign": {"agree": 2, "disagree": 0}, "on_each_pair's_order": {"agree": 1, "disagree": 0}, "mean_difference": -0.66, "mean_absolute_difference_as_percent_of_the_mean_size": 16.9, "mean_absolute_difference_in_changes_between_members_as_percent_of_their_mean_size": 2.8}}}, {"quantity": "the mean of the two charges' relaxation energies, in eV", "methods_and_checks": ["DFT, in supercells of 120 to 224 sites, with the screened hybrid HSE06, r²SCAN with 1/ε∞ of exact exchange (DD-r²SCAN), the middle-range hybrid HISS and plain r²SCAN. Each has its own band edges and its own curves, along the line between the two charges' minima. A small v is a vacancy. These missed their lab check: 20 in HSE06, mostly in GaN, were too large by 0.17 eV on average (53% of their mean), as an offset and not a factor, though changes within a host were good to 28%."], "members": [{"member": "v_O", "HSE06": 0.99, "DD-r²SCAN": 1.11, "HISS": 1.08, "r²SCAN": 0.98}, {"member": "N_O", "HSE06": 1.08, "DD-r²SCAN": 1.15, "HISS": 1.16, "r²SCAN": 0.98}], "agreement": {"margin": 0.03, "all methods": {"on_each_member's_sign": {"agree": 2, "disagree": 0}, "on_each_pair's_order": {"agree": 0, "disagree": 0, "too_close_to_tell": 1}}, "DD-r²SCAN against HSE06": {"on_each_member's_sign": {"agree": 2, "disagree": 0}, "on_each_pair's_order": {"agree": 1, "disagree": 0}, "mean_difference": 0.095, "mean_absolute_difference_as_percent_of_the_mean_size": 9.2, "mean_absolute_difference_in_changes_between_members_as_percent_of_their_mean_size": 55.6}, "HISS against HSE06": {"on_each_member's_sign": {"agree": 2, "disagree": 0}, "on_each_pair's_order": {"agree": 1, "disagree": 0}, "mean_difference": 0.085, "mean_absolute_difference_as_percent_of_the_mean_size": 8.2, "mean_absolute_difference_in_changes_between_members_as_percent_of_their_mean_size": 11.1}, "r²SCAN against HSE06": {"on_each_member's_sign": {"agree": 2, "disagree": 0}, "on_each_pair's_order": {"agree": 0, "disagree": 0, "too_close_to_tell": 1}, "mean_difference": -0.055, "mean_absolute_difference_as_percent_of_the_mean_size": 5.3, "mean_absolute_difference_in_changes_between_members_as_percent_of_their_mean_size": 100.0}}}]}